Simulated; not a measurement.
{"formula": "Ca5Al2Sn5", "space_group": "C2/m", "property": "optical response and colour of a metal", "method": {"name": "r²SCAN", "program": "dft", "known_error": "In our tests on 21 metals, its reflectance near 633 nm missed the measured one by 4 percentage points in the median, but by 19 to 28 in copper, TiN and AuAl₂, and in an earlier test by 38 in VN."}, "notes": ["The spectrum is that of independent particles, without local fields or spin–orbit coupling. The free electrons' damping isn't calculated, but taken as 0.1 eV. The transitions between bands are smeared by 0.1 eV, and their lifetimes, which would smooth peaks and dips, are left out.", "A reflectance is a flat surface's at normal incidence, and the colour is that of its mirror reflection in daylight. They and ε are means over polarisations. The film is free-standing and has that mean ε, and the sunlight is AM1.5G. The sphere is far smaller than the wavelength, and a value for a range is a mean over photon energy. The dip is the lowest clear local minimum from 390 to 750 nm, and its place is only rough.", "The lowest plasmon is taken as the first energy at which ε₁ rises through zero with an ε₂ under 2, or under 5 if that zero is sharp. The strongest peak of energy loss can lie far higher. Over 8 eV ε₁ often grazes zero, so the plasmon can be many eV wide, and another zero could have counted. Its energy hasn't been tested against measurement."], "caution": "The crystal's structure or ground state is in some doubt; see the notes after the results.", "structure": {"cell": {"a": 16.286, "b": 4.746, "c": 11.074, "beta": 130.02}, "sites": [["Ca", "2a", 0, 0, 0], ["Ca", "4i", 0.0887, 0, 0.4123], ["Ca", "4i", 0.1934, 0, 0.8208], ["Al", "4i", 0.349, 0, 0.6974], ["Sn", "2d", 0, 0.5, 0.5], ["Sn", "4i", 0.2553, 0, 0.3387], ["Sn", "4i", 0.4365, 0, 0.1471]], "relaxed_in": "r²SCAN", "starting_structure": "a calculated one from the Alexandria database"}, "values": {"unscreened_plasma_energy_of_free_electrons_eV": 2.11, "least_unscreened_plasma_energy_over_polarisations_eV": 1.43, "polarisation_of_plasmon_and_onset": "in the direction in which the crystal conducts best", "lowest_plasmon_eV": 12.72, "interband_onset_eV": null, "reflectance_percent": {"450 nm": 56, "550 nm": 55, "633 nm": 53, "650 nm": 53}, "permittivity_at_633_nm": {"ε1": 4.5, "ε2": 22}, "dip_in_reflectance": {"wavelength_nm": 650, "reflectance_percent": 52}, "interband_ε2": {"0.5 eV": 37, "0.75 eV": 42, "1 eV": 30, "1.25 eV": 25, "1.5 eV": 24, "2 eV": 22, "3 eV": 15, "5 eV": 5.5}, "colour_CIELAB": {"L*": 79, "a*": -1, "b*": -2, "C*": 2}, "sunlight_absorbed_by_an_opaque_piece_percent": 44, "daylight_through_a_10_nm_film_percent": 21, "width_of_hyperbolic_range_eV": 0.03, "absorption_of_a_small_sphere_in_water_um2_per_um3": {"400 to 700 nm": 14, "700 to 1350 nm": 4.7}, "mean_interband_ε2_from_800_to_2500_nm": 32}, "ground_state": {"method": "r²SCAN", "program": "dft", "energy_above_hull_meV_per_atom": 73, "magnetic_order": "none"}, "notes_on_the_results": {"notes": ["The free electrons' plasma energy is 2.11 eV (2.6 along b, 2.1 at 8° from c and 1.4 nearly perpendicular to the bc plane). The plasmon is given for light polarised in the direction in which the crystal conducts best. That polarisation's ε₁ first rises through zero at 0.87 eV, but with an ε₂ of 17 that is too damped to count as a plasmon. The lowest zero that is sharp, or has little loss, is the plasmon at 12.72 eV.", "Up to 8 eV, the mean ε₂ of the transitions between bands has a local peak of 49 at 0.6 eV. For light polarised in the direction in which the crystal conducts best, the ε₂ of the transitions between bands is already over 1 at 0.3 eV, the lowest energy that is looked at, so no onset is given. A clear window, in which it stays under 1 just above the plasmon, is looked for only where the plasmon lies under 5 eV.", "At 633 nm, by axis, ε is −3.1 + 15i at 9° from c, 3.3 + 39i nearly perpendicular to the bc plane and 13 + 12i along b. Depending on the polarisation, the reflectance runs from 41 to 63%, a contrast of 21 points by the unrounded values.", "The absorption of a small sphere of it in water has no strong, clear peak between 0.5 and 5 eV, but rises to 95 μm² per μm³ by 5 eV. The sphere's plasmon needs ε₁ near −3.5 and a small ε₂.", "From 0.3 eV, the lowest energy that is looked at, to 2.98 eV, ε₁ is negative for one polarisation and positive for another. But to count as hyperbolic it has to be larger in size than ε₂ in both, and no such range is 0.05 eV wide. Within that stretch it comes nearest at 0.32 eV, where ε is −56 + 53i along b and 43 + 41i along c.", "The remaining notes are on the crystal's structure and ground state.", "The crystal's relaxation moved far from the starting structure."]}, "run_times": {"this_property": ["r²SCAN single point with independent-particle optics (12 atoms, 192 k-points, 179 bands, k·p interpolation between the k-points): 74 s on 16 vCPUs (AMD EPYC)."]}}